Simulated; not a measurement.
{"formula": "CsBiSnSe4", "space_group": "P2_1/m", "property": "relaxed structure and formation energy", "method": {"name": "r²SCAN+rVV10", "program": "dft"}, "notes": ["A learned potential took the relaxation's first steps, and DFT finished it. No distortion of lower symmetry was looked for, except any that an order of spins or orbitals brings, so the crystal may be unstable against one.", "The values with spin–orbit coupling rest on a further run, with no atom moved. All the others leave it out. In our tests on four compounds of Pb, formation energies lay 0.12 eV per atom below measured enthalpies on average without the coupling, and 0.03 below with it.", "The hull is built from a list of measured and predicted phases of these elements, in the same method. Most of those were relaxed by a learned potential and then loosely by DFT, which in a few left the potential's cell as it was.", "Without spin–orbit coupling, which lowers free atoms of Tl, Pb, Bi and Po, the cohesive energy is too high.", "A label such as Se1 counts that element's sites, in the structure's order.", "Our list of phases has no other structure of this formula, so none was compared.", "Without spin–orbit coupling, the gap in r²SCAN+rVV10 of a compound of Pb, Bi or Po can be far wider than the real one, as it is in PbTe and Bi₂Te₃.", "With spin–orbit coupling a gap in r²SCAN+rVV10 is usually too narrow, so it needn't be nearer the real one than the gap without."], "values": {"formation_energy_eV_per_atom": -0.703, "energy_above_hull_meV_per_atom": 36, "cohesive_energy_eV_per_atom": 3.22, "band_gap_eV": 1.58, "gap_is_direct": false, "least_direct_gap_eV": 1.6, "density_g_per_cm3": 5.5, "volume_Å3_per_atom": 33.51, "magnetic_order": "none", "formation_energy_with_spin_orbit_eV_per_atom": -0.662, "band_gap_with_spin_orbit_eV": 1.33, "least_direct_gap_with_spin_orbit_eV": 1.36, "dimensions_of_bonding": 3, "is_polar": false, "nearest_neighbours_Å": {"Sn–Se": 2.48, "Bi–Se": 2.83, "Cs–Se": 3.42}, "neighbours": {"Cs": "9 Se (8 at 3.42 to 3.90 and 1 at 4.47 Å) and 1 Sn at 4.09 Å [2 more Se at 5.09 Å]", "Bi": "6 Se at 2.83 to 3.16 Å [BiSe₆ trigonal prism]", "Sn": "4 Se (1 at 2.48, 1 at 2.51 and 2 at 2.55 Å) [SnSe₄ tetrahedron, angles 99 to 115°]", "Se1": "1 Sn at 2.48 Å, 1 Bi at 3.15 Å (Sn–Se–Bi 80°) and 4 Cs (1 at 3.62, 2 at 3.90 and 1 at 4.47 Å)", "Se2": "1 Sn at 2.51 Å, 1 Bi at 2.83 Å (Sn–Se–Bi 86°) and 1 Cs at 3.42 Å", "Se3": "1 Sn at 2.55 Å, 2 Bi at 2.92 and 3.16 Å and 2 Cs at 3.79 and 3.90 Å"}, "shortest_distances_of_other_pairs_Å": {"Bi–Sn": 3.65}, "lowest_mixture_of_other_formulas": [{"formula": "CsBi3Se5", "space_group": "Pnma", "share_of_atoms": 0.429, "formation_energy_eV_per_atom": -0.682, "structure_is_from": "the Materials Project"}, {"formula": "Cs2Sn2Se5", "space_group": "C2/c", "share_of_atoms": 0.429, "formation_energy_eV_per_atom": -0.895, "structure_is_by_analogy": true}, {"formula": "SnSe2", "space_group": "P-3m1", "share_of_atoms": 0.143, "formation_energy_eV_per_atom": -0.443, "structure_is_from": "the Materials Project"}], "energy_above_that_mixture_meV_per_atom": 36}, "structure": {"cell": {"a": 6.946, "b": 7.288, "c": 9.842, "beta": 109.69}, "sites": [["Cs", "2e", 0.2523, 0.25, 0.446], ["Bi", "2e", 0.2832, 0.25, 0.9698], ["Sn", "2e", 0.7248, 0.25, 0.8309], ["Se", "2e", 0.9299, 0.25, 0.6682], ["Se", "2e", 0.9627, 0.25, 0.0872], ["Se", "4f", 0.4741, 0.5154, 0.7949]], "relaxed_in": "r²SCAN+rVV10", "before_relaxation": {"source": "a calculated one from the Alexandria database", "space_group": "P2_1/m", "cell": {"a": 7.149, "b": 7.459, "c": 10.066, "beta": 108.72}, "sites": [["Cs", "2e", 0.2407, 0.25, 0.4439], ["Bi", "2e", 0.2852, 0.25, 0.9654], ["Sn", "2e", 0.7356, 0.25, 0.8387], ["Se", "2e", 0.9482, 0.25, 0.682], ["Se", "2e", 0.9748, 0.25, 0.0864], ["Se", "4f", 0.4878, 0.5112, 0.8008]]}}, "notes_on_the_results": {"notes": ["Through its 6 Se, Bi shares edges with 2 Bi and 2 Sn, and corners with 2 Sn. Through its 4 Se, Sn shares edges with 2 Bi, and corners with 2 Bi. That count leaves out Cs.", "The formation energy is relative to bcc Cs, rhombohedral Bi, grey Sn and trigonal Se.", "No moments survive from a start with parallel spins.", "The band gap is indirect, from Γ to the zone-boundary point k = (0.5, 0, −0.5). The least direct gap lies at the zone-boundary point k = (0.5, 0, −0.5). Here k is in the reciprocal axes of the conventional cell."], "on_the_method": {"known_error": "On compounds with a large volume per atom in our tests, it missed measured formation enthalpies by 0.06 eV per atom and volumes by 1.7% on average. Its competing phases and elements may have used any of our builds. Put on one zero, their energies agreed within 0.13 meV per atom in nine of ten, but about one magnetic run in fifty ended in another state."}}, "run_times": {"relaxation_and_ground_state": ["The learned potential PET-MAD, first guess at the structure, which DFT may not use (14 atoms): 13 s on 4 vCPUs (AMD EPYC).", "r²SCAN+rVV10 single point, 2 runs (14 atoms): 5 s (18 k-points) and 16 s (24 k-points, spin-polarised) on 4 vCPUs (AMD EPYC).", "r²SCAN+rVV10 single point (14 atoms, 90 k-points): 7 s on 16 vCPUs (AMD EPYC).", "r²SCAN+rVV10 relaxation (14 atoms, 24 k-points, 10 steps): 12 s on 16 vCPUs (AMD EPYC).", "r²SCAN+rVV10 single point with band energies, 2 runs (14 atoms, 24 k-points): 7 s (bands at 22 k-points) and 9 s (bands at 74 k-points) on 16 vCPUs (AMD EPYC).", "r²SCAN+rVV10+SOC single point with band energies, 2 runs (14 atoms, 18 k-points): 10 s (bands at 11 k-points) and 11 s (with a search for the band edges over many further k-points) on 16 vCPUs (AMD EPYC).", "Together these used 17 vCPU-minutes."]}}